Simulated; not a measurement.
{"material": "Pt3Ge2", "structure_type": "space group Cmcm", "space_group": "Cmcm (63)", "method": "Plane-wave PAW DFT, on a perfect, fully ordered crystal. r²SCAN, PBEsol and RPBE each relaxed it at 0 K within its space group, and searched its primitive cell for a lower electronic or magnetic state. Each keeps its own lattice. The main method is r²SCAN, whose lattice and moments any further method takes, with no such search. Spin–orbit coupling is left out unless it's named. The linearised Boltzmann equation was solved with harmonic phonons and their couplings from density-functional perturbation theory. It leaves out thermal expansion, anharmonicity, defects, and scattering by other electrons or by spins. A mean resistivity is that of the mean conductivity. A mean free path is the Fermi surface's ρλ over the resistivity, unless it's weighted by the current.", "lab_check": "This method missed its lab check. At room temperature the main method differed from the measured phonon-limited resistivities of 10 compounds by a factor of 1.6 on average (7 too low). Studies of one compound can differ by 70%. It differed from 16 less certain values, most of which include defects' resistance, by a factor of 1.9 on average (15 too low).", "conventional_cell_by_method": {"r²SCAN": {"a_A": 3.4877, "b_A": 12.2239, "c_A": 7.5959}, "PBEsol": {"a_A": 3.4763, "b_A": 12.1347, "c_A": 7.5814}, "RPBE": {"a_A": 3.5626, "b_A": 12.3889, "c_A": 7.6925}}, "primitive_cell_in_r²SCAN": {"vectors_A": [[1.7439, -6.1119, 0.0], [1.7439, 6.1119, 0.0], [0.0, 0.0, 7.5959]], "fractional_sites": [["Pt", 0.5347, 0.4653, 0.25], ["Pt", 0.4653, 0.5347, 0.75], ["Pt", 0.6601, 0.3399, 0.5588], ["Pt", 0.3399, 0.6601, 0.0588], ["Pt", 0.6601, 0.3399, 0.9412], ["Pt", 0.3399, 0.6601, 0.4412], ["Ge", 0.0, 0.0, 0.0], ["Ge", 0.0, 0.0, 0.5], ["Ge", 0.7435, 0.2565, 0.25], ["Ge", 0.2565, 0.7435, 0.75]]}, "doubts": ["Some of these results are doubtful; see the notes after them."], "no_result_at_295_K": {"r²SCAN": "Its harmonic phonons have imaginary modes, of up to 5.4i meV, beside which the resistivity has no converged value. With any such modes left out, the bulk's mean came to 27.5 µΩ cm at 295 K, which may be far off.", "PBEsol": "Its harmonic phonons have imaginary modes, of up to 6.3i meV, beside which the resistivity has no converged value. With any such modes left out, the bulk's mean came to 26.9 µΩ cm at 295 K, which may be far off.", "RPBE": "Its harmonic phonons have imaginary modes, of up to 4.8i meV, beside which the resistivity has no converged value. With any such modes left out, the bulk's mean came to 32.2 µΩ cm at 295 K, which may be far off.", "r²SCAN with spin–orbit coupling": "Its harmonic phonons have imaginary modes, of up to 5.4i meV, beside which the resistivity has no converged value. With any such modes left out, the bulk's mean came to 33.4 µΩ cm at 295 K, which may be far off."}, "no_result_at_373_K": {"r²SCAN": "Its harmonic phonons have imaginary modes, of up to 5.4i meV, beside which the resistivity has no converged value. With any such modes left out, the bulk's mean came to 35.2 µΩ cm at 373 K, which may be far off.", "PBEsol": "Its harmonic phonons have imaginary modes, of up to 6.3i meV, beside which the resistivity has no converged value. With any such modes left out, the bulk's mean came to 34.4 µΩ cm at 373 K, which may be far off.", "RPBE": "Its harmonic phonons have imaginary modes, of up to 4.8i meV, beside which the resistivity has no converged value. With any such modes left out, the bulk's mean came to 41 µΩ cm at 373 K, which may be far off.", "r²SCAN with spin–orbit coupling": "Its harmonic phonons have imaginary modes, of up to 5.4i meV, beside which the resistivity has no converged value. With any such modes left out, the bulk's mean came to 42.8 µΩ cm at 373 K, which may be far off."}, "no_result_at_673_K": {"r²SCAN": "Its harmonic phonons have imaginary modes, of up to 5.3i meV, beside which the resistivity has no converged value. With any such modes left out, the bulk's mean came to 64.9 µΩ cm at 673 K, which may be far off.", "PBEsol": "Its harmonic phonons have imaginary modes, of up to 6.3i meV, beside which the resistivity has no converged value. With any such modes left out, the bulk's mean came to 63.4 µΩ cm at 673 K, which may be far off.", "RPBE": "Its harmonic phonons have imaginary modes, of up to 4.7i meV, beside which the resistivity has no converged value. With any such modes left out, the bulk's mean came to 75.2 µΩ cm at 673 K, which may be far off.", "r²SCAN with spin–orbit coupling": "Its harmonic phonons have imaginary modes, of up to 5.4i meV, beside which the resistivity has no converged value. With any such modes left out, the bulk's mean came to 79.2 µΩ cm at 673 K, which may be far off."}, "notes_on_the_results": {"doubts": ["Its lattice has imaginary harmonic phonons at 295 K in r²SCAN, PBEsol, RPBE and r²SCAN with spin–orbit coupling, of up to 6.3i meV. Whether the real crystal keeps this structure wasn't calculated."]}, "run_times": ["r²SCAN relaxation of the crystal, with a search for lower electronic states, in the DFT code (10 atoms): 553 s on 32 vCPUs (Intel Xeon).", "PBEsol relaxation of the crystal, with a search for lower electronic states, in the DFT code (10 atoms): 113 s on 32 vCPUs (AMD EPYC).", "RPBE relaxation of the crystal, with a search for lower electronic states, in the DFT code (10 atoms): 142 s on 32 vCPUs (AMD EPYC).", "r²SCAN phonons and phonon-limited resistivity, in the DFT code, 2 runs (10 atoms): 5,956 to 16,396 s each on 32 vCPUs (AMD EPYC, Intel Xeon).", "PBEsol phonons and phonon-limited resistivity, in the DFT code, 2 runs (10 atoms): 1,591 to 4,127 s each on 32 vCPUs (AMD EPYC, Intel Xeon).", "RPBE phonons and phonon-limited resistivity, in the DFT code, 2 runs (10 atoms): 2,831 to 5,399 s each on 32 vCPUs (Intel Xeon).", "phonons and phonon-limited resistivity in the DFT code, with no result as it passed its time limit, 3 runs: 43,204 s each on 32 vCPUs (AMD EPYC, Intel Xeon).", "r²SCAN with spin–orbit coupling phonons and phonon-limited resistivity, in the DFT code, 2 runs (10 atoms): 2,627 to 2,873 s each on one H100.", "r²SCAN phonons and phonon-limited resistivity, in the DFT code (10 atoms): 1,665 s on one H100."]}